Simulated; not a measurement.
{"series": "added Cl, on bare NbN(100)", "what_changes": "the coverage", "about": "These values are gathered from the members' own records, and the series may have further members that aren't given here. A pair of members is compared in the methods that have both. The methods disagree on it if two put it in opposite orders, each by more than any stated margin, and it's otherwise too close to tell if one is within that margin. Signs are counted likewise. A percentage is null where the mean size is within the margin. Agreement between methods doesn't show that they're right.", "quantities": [{"quantity": "the mean energy of 1/2 Cl₂(g) → Cl(surface), in eV", "methods_and_checks": ["r²SCAN+rVV10, on the lowest structures that a search on learned potentials and DFT's relaxations found. A mean or a change counts from the starting surface. RPBE and rev-vdW-DF2 are single points on the r²SCAN+rVV10 structures and lattice, and of those only rev-vdW-DF2 has dispersion. The cell keeps the untreated lattice, so a modified layer can be strained. Energies have no zero-point, thermal or spin–orbit terms, and none is a barrier. These values haven't been checked against measurements."], "members": [{"member": "1.3 per nm², or 1/8 for each (1×1) cell of the unreconstructed face", "note": "The added atoms lie on the surface, and break none of its back bonds.", "r²SCAN+rVV10": -2.82, "RPBE": -2.21, "rev-vdW-DF2": -2.51}, {"member": "2.6 per nm², or 1/4 for each (1×1) cell of the unreconstructed face", "note": "The added atoms lie on the surface, and break none of its back bonds.", "r²SCAN+rVV10": -2.74, "RPBE": -2.14, "rev-vdW-DF2": -2.46}, {"member": "5.2 per nm², or 1/2 for each (1×1) cell of the unreconstructed face", "note": "The added atoms lie on the surface, and break none of its back bonds.", "r²SCAN+rVV10": -2.64, "RPBE": -2.0, "rev-vdW-DF2": -2.37}, {"member": "7.7 per nm², or 3/4 for each (1×1) cell of the unreconstructed face", "note": "The added atoms lie on the surface, and break none of its back bonds. Its own record lists a doubt.", "r²SCAN+rVV10": -2.44, "RPBE": -1.75, "rev-vdW-DF2": -2.21}, {"member": "10.3 per nm², or 1 for each (1×1) cell of the unreconstructed face", "note": "Back bonds broken in the cell: 5. Added atoms that lie beneath a neighbour: 0. Atoms other than H, N, O, S and halogens that lie over 1.2 Å from the starting places that they best match: 1 Nb (up to 5.4 Å; 1 lifted by over 1.5 Å, and at most 2.5). New bonds among the surface's own atoms: 1 Nb–N. Its own record lists a doubt.", "r²SCAN+rVV10": -2.29, "RPBE": -1.63, "rev-vdW-DF2": -2.05}, {"member": "15.5 per nm², or 3/2 for each (1×1) cell of the unreconstructed face", "note": "Back bonds broken in the cell: 16. Added atoms that lie beneath a neighbour: 8. Atoms other than H, N, O, S and halogens that lie over 1.2 Å from the starting places that they best match: 8 Nb (up to 5.0 Å; 8 lifted by over 1.5 Å, and at most 5.0). With so many moved, another matching of the atoms could give far fewer broken and new bonds. The added atoms have parted a group of 32 of its own atoms from the rest, so which atom came from where is unsure. Its own record lists a doubt.", "r²SCAN+rVV10": -2.08, "RPBE": -1.54, "rev-vdW-DF2": -1.82}, {"member": "20.6 per nm², or 2 for each (1×1) cell of the unreconstructed face", "note": "Back bonds broken in the cell: 20. Added atoms that lie beneath a neighbour: 8. Atoms other than H, N, O, S and halogens that lie over 1.2 Å from the starting places that they best match: 8 Nb (up to 7.3 Å; 8 lifted by over 1.5 Å, and at most 6.9). With so many moved, another matching of the atoms could give far fewer broken and new bonds. The added atoms have parted a group of 32 of its own atoms from the rest, so which atom came from where is unsure. Its own record lists a doubt.", "r²SCAN+rVV10": -2.01, "RPBE": -1.43, "rev-vdW-DF2": -1.78}], "agreement": {"margin": 0.03, "all methods": {"on_each_member's_sign": {"agree": 7, "disagree": 0}, "on_each_pair's_order": {"agree": 21, "disagree": 0}}, "RPBE against r²SCAN+rVV10": {"on_each_member's_sign": {"agree": 7, "disagree": 0}, "on_each_pair's_order": {"agree": 21, "disagree": 0}, "mean_difference": 0.617, "mean_absolute_difference_as_percent_of_the_mean_size": 25.4, "mean_absolute_difference_in_changes_between_members_as_percent_of_their_mean_size": 15.9}, "rev-vdW-DF2 against r²SCAN+rVV10": {"on_each_member's_sign": {"agree": 7, "disagree": 0}, "on_each_pair's_order": {"agree": 21, "disagree": 0}, "mean_difference": 0.26, "mean_absolute_difference_as_percent_of_the_mean_size": 10.7, "mean_absolute_difference_in_changes_between_members_as_percent_of_their_mean_size": 9.0}}}, {"quantity": "the change of the work function, in eV", "methods_and_checks": [{"for": ["1.3 per nm², or 1/8 for each (1×1) cell of the unreconstructed face", "2.6 per nm², or 1/4 for each (1×1) cell of the unreconstructed face", "5.2 per nm², or 1/2 for each (1×1) cell of the unreconstructed face", "7.7 per nm², or 3/4 for each (1×1) cell of the unreconstructed face"], "about": "r²SCAN+rVV10, on the lowest structures that a search on learned potentials and DFT's relaxations found. A mean or a change counts from the starting surface. RPBE and rev-vdW-DF2 are single points on the r²SCAN+rVV10 structures and lattice, and of those only rev-vdW-DF2 has dispersion. The cell keeps the untreated lattice, so a modified layer can be strained. Energies have no zero-point, thermal or spin–orbit terms, and none is a barrier. These values haven't been checked against measurements."}, {"for": ["10.3 per nm², or 1 for each (1×1) cell of the unreconstructed face", "15.5 per nm², or 3/2 for each (1×1) cell of the unreconstructed face", "20.6 per nm², or 2 for each (1×1) cell of the unreconstructed face"], "about": "r²SCAN+rVV10, on the lowest structures that a search on learned potentials and DFT's relaxations found. A mean or a change counts from the starting surface. RPBE and rev-vdW-DF2 are single points on the r²SCAN+rVV10 structures and lattice, and of those only rev-vdW-DF2 has dispersion. The cell keeps the untreated lattice, so a modified layer can be strained. Energies have no zero-point, thermal or spin–orbit terms, and none is a barrier. These values haven't been checked against measurements. A rebuilt layer's shift of levels depends on the structure that its search ended in, which all the methods share. In 76 such layers a second search moved it by a mean 22% (0.24 eV) in r²SCAN+rVV10, and by up to 2 eV, with a change of sign. It moved 78 plain overlayers' shifts by a mean 4%, and seven of those by 0.05 to 0.5 eV."}], "members": [{"member": "1.3 per nm², or 1/8 for each (1×1) cell of the unreconstructed face", "r²SCAN+rVV10": 1.16, "RPBE": 1.15, "rev-vdW-DF2": 1.06}, {"member": "2.6 per nm², or 1/4 for each (1×1) cell of the unreconstructed face", "r²SCAN+rVV10": 2.04, "RPBE": 2.02, "rev-vdW-DF2": 1.85}, {"member": "5.2 per nm², or 1/2 for each (1×1) cell of the unreconstructed face", "r²SCAN+rVV10": 2.87, "RPBE": 2.83, "rev-vdW-DF2": 2.56}, {"member": "7.7 per nm², or 3/4 for each (1×1) cell of the unreconstructed face", "note": "Its own record lists a doubt.", "r²SCAN+rVV10": 3.06, "RPBE": 2.98, "rev-vdW-DF2": 2.69}, {"member": "10.3 per nm², or 1 for each (1×1) cell of the unreconstructed face", "note": "Its own record lists a doubt.", "r²SCAN+rVV10": 2.87, "RPBE": 2.81, "rev-vdW-DF2": 2.52}, {"member": "15.5 per nm², or 3/2 for each (1×1) cell of the unreconstructed face", "note": "Its own record lists a doubt.", "r²SCAN+rVV10": 2.81, "RPBE": 2.78, "rev-vdW-DF2": 2.51}, {"member": "20.6 per nm², or 2 for each (1×1) cell of the unreconstructed face", "note": "Its own record lists a doubt.", "r²SCAN+rVV10": 2.61, "RPBE": 2.52, "rev-vdW-DF2": 2.24}], "agreement": {"margin": 0.03, "all methods": {"on_each_member's_sign": {"agree": 7, "disagree": 0}, "on_each_pair's_order": {"agree": 19, "disagree": 0, "too_close_to_tell": 2}}, "RPBE against r²SCAN+rVV10": {"on_each_member's_sign": {"agree": 7, "disagree": 0}, "on_each_pair's_order": {"agree": 19, "disagree": 0, "too_close_to_tell": 2}, "mean_difference": -0.0471, "mean_absolute_difference_as_percent_of_the_mean_size": 1.9, "mean_absolute_difference_in_changes_between_members_as_percent_of_their_mean_size": 5.1}, "rev-vdW-DF2 against r²SCAN+rVV10": {"on_each_member's_sign": {"agree": 7, "disagree": 0}, "on_each_pair's_order": {"agree": 19, "disagree": 0, "too_close_to_tell": 2}, "mean_difference": -0.284, "mean_absolute_difference_as_percent_of_the_mean_size": 11.4, "mean_absolute_difference_in_changes_between_members_as_percent_of_their_mean_size": 16.0}}}, {"quantity": "the energy to take off NbCl(g), in eV", "methods_and_checks": ["r²SCAN+rVV10. Each value is one local removal from the lowest structure that a search found, with ligands from within 5 Å. What stays behind was only relaxed, so a value is an upper bound, and can jump by several eV between members with the atom that was within reach and how well its hole heals. All the methods share those structures, so their agreement doesn't make such a jump a trend in etching. None has been checked against a measurement. RPBE and rev-vdW-DF2 are single points on the r²SCAN+rVV10 structures and lattice, and of those only rev-vdW-DF2 has dispersion. The cell keeps the untreated lattice, so a modified layer can be strained. Energies have no zero-point, thermal or spin–orbit terms, and none is a barrier."], "members": [{"member": "1.3 per nm², or 1/8 for each (1×1) cell of the unreconstructed face", "note": "Bonds cut: 5 Nb–N. It had 1 of its 1 ligand already.", "r²SCAN+rVV10": 8.17, "RPBE": 6.99, "rev-vdW-DF2": 8.64}, {"member": "2.6 per nm², or 1/4 for each (1×1) cell of the unreconstructed face", "note": "Bonds cut: 5 Nb–N. It had 1 of its 1 ligand already.", "r²SCAN+rVV10": 7.9, "RPBE": 6.72, "rev-vdW-DF2": 8.42}, {"member": "5.2 per nm², or 1/2 for each (1×1) cell of the unreconstructed face", "note": "Bonds cut: 5 Nb–N. It had 1 of its 1 ligand already.", "r²SCAN+rVV10": 7.74, "RPBE": 6.45, "rev-vdW-DF2": 8.25}, {"member": "7.7 per nm², or 3/4 for each (1×1) cell of the unreconstructed face", "note": "Bonds cut: 5 Nb–N. It had 1 of its 1 ligand already. Its own record lists a doubt.", "r²SCAN+rVV10": 7.39, "RPBE": 5.8, "rev-vdW-DF2": 8.01}, {"member": "10.3 per nm², or 1 for each (1×1) cell of the unreconstructed face", "note": "Bonds cut: 5 Nb–N and 2 Nb–Cl. It had 1 of its 1 ligand, but by the net change it left 1 of those behind, and took 1 from other atoms. Its own record lists a doubt.", "r²SCAN+rVV10": 7.02, "RPBE": 5.44, "rev-vdW-DF2": 7.51}, {"member": "15.5 per nm², or 3/2 for each (1×1) cell of the unreconstructed face", "note": "Bonds cut: 5 Nb–N. It had 1 of its 1 ligand already. With the rest in its lowest known form it would be 7.44 eV in r²SCAN+rVV10. Its own record lists a doubt.", "r²SCAN+rVV10": 7.55, "RPBE": 6.16, "rev-vdW-DF2": 8.0}, {"member": "20.6 per nm², or 2 for each (1×1) cell of the unreconstructed face", "note": "Bonds cut: 5 Nb–N. It had 1 of its 1 ligand already. Its own record lists a doubt.", "r²SCAN+rVV10": 6.8, "RPBE": 5.32, "rev-vdW-DF2": 7.42}], "agreement": {"margin": 0.03, "all methods": {"on_each_member's_sign": {"agree": 7, "disagree": 0}, "on_each_pair's_order": {"agree": 20, "disagree": 0, "too_close_to_tell": 1}}, "RPBE against r²SCAN+rVV10": {"on_each_member's_sign": {"agree": 7, "disagree": 0}, "on_each_pair's_order": {"agree": 21, "disagree": 0}, "mean_difference": -1.38, "mean_absolute_difference_as_percent_of_the_mean_size": 18.4, "mean_absolute_difference_in_changes_between_members_as_percent_of_their_mean_size": 35.7}, "rev-vdW-DF2 against r²SCAN+rVV10": {"on_each_member's_sign": {"agree": 7, "disagree": 0}, "on_each_pair's_order": {"agree": 20, "disagree": 0, "too_close_to_tell": 1}, "mean_difference": 0.526, "mean_absolute_difference_as_percent_of_the_mean_size": 7.0, "mean_absolute_difference_in_changes_between_members_as_percent_of_their_mean_size": 13.5}}}, {"quantity": "the energy to take off NbCl₅(g), in eV", "methods_and_checks": ["r²SCAN+rVV10. Each value is one local removal from the lowest structure that a search found, with ligands from within 5 Å. What stays behind was only relaxed, so a value is an upper bound, and can jump by several eV between members with the atom that was within reach and how well its hole heals. All the methods share those structures, so their agreement doesn't make such a jump a trend in etching. None has been checked against a measurement. RPBE and rev-vdW-DF2 are single points on the r²SCAN+rVV10 structures and lattice, and of those only rev-vdW-DF2 has dispersion. The cell keeps the untreated lattice, so a modified layer can be strained. Energies have no zero-point, thermal or spin–orbit terms, and none is a barrier."], "members": [{"member": "7.7 per nm², or 3/4 for each (1×1) cell of the unreconstructed face", "note": "Bonds cut: 5 Nb–N and 4 Nb–Cl. It had 1 of its 5 ligands, and took 4 from other atoms. Its own record lists a doubt.", "r²SCAN+rVV10": 5.05, "RPBE": 1.87, "rev-vdW-DF2": 4.85}, {"member": "10.3 per nm², or 1 for each (1×1) cell of the unreconstructed face", "note": "Bonds cut: 1 Nb–N and 4 Nb–Cl. It had 5 of its 5 ligands already. With the rest in its lowest known form it would be 3.51 eV in r²SCAN+rVV10. Its own record lists a doubt.", "r²SCAN+rVV10": 3.83, "RPBE": 0.68, "rev-vdW-DF2": 3.52}, {"member": "15.5 per nm², or 3/2 for each (1×1) cell of the unreconstructed face", "note": "Bonds cut: 7 Nb–Cl and 5 Nb–N. It had none of its 5 ligands, and took 5 from other atoms. With the rest in its lowest known form it would be 1.67 eV in r²SCAN+rVV10. Its own record lists a doubt.", "r²SCAN+rVV10": 6.68, "RPBE": 2.85, "rev-vdW-DF2": 5.98}, {"member": "20.6 per nm², or 2 for each (1×1) cell of the unreconstructed face", "note": "Bonds cut: 5 Nb–Cl and 1 Nb–N. It had 4 of its 5 ligands, but by the net change it left 1 of those behind, and took 2 from other atoms. Its own record lists a doubt.", "r²SCAN+rVV10": 2.54, "RPBE": -0.7, "rev-vdW-DF2": 2.41}], "agreement": {"margin": 0.03, "all methods": {"on_each_member's_sign": {"agree": 3, "disagree": 1}, "on_each_pair's_order": {"agree": 6, "disagree": 0}}, "RPBE against r²SCAN+rVV10": {"on_each_member's_sign": {"agree": 3, "disagree": 1}, "on_each_pair's_order": {"agree": 6, "disagree": 0}, "mean_difference": -3.35, "mean_absolute_difference_as_percent_of_the_mean_size": 74.0, "mean_absolute_difference_in_changes_between_members_as_percent_of_their_mean_size": 15.4}, "rev-vdW-DF2 against r²SCAN+rVV10": {"on_each_member's_sign": {"agree": 4, "disagree": 0}, "on_each_pair's_order": {"agree": 6, "disagree": 0}, "mean_difference": -0.335, "mean_absolute_difference_as_percent_of_the_mean_size": 7.4, "mean_absolute_difference_in_changes_between_members_as_percent_of_their_mean_size": 13.3}}}]}